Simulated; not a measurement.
{"formula": "LaRhPdGe2", "space_group": "P4/nmm", "property": "band gap", "method": {"name": "HSE06, without phonons or spin–orbit coupling", "program": "dft", "known_error": "In our tests HSE06 closed several narrow gaps, of up to 0.3 eV, and an optical one of 0.75 eV. A zero can also be false where the real crystal has a lower symmetry."}, "values": {"band_gap_eV": 0.0}, "structure": {"origin_choice": 2, "cell": {"a": 4.395, "c": 9.884}, "sites": [["La", "2c", 0.25, 0.25, 0.2562], ["Rh", "2c", 0.25, 0.25, 0.621], ["Pd", "2a", 0.75, 0.25, 0], ["Ge", "2b", 0.75, 0.25, 0.5], ["Ge", "2c", 0.25, 0.25, 0.8674]], "relaxed_in": "r²SCAN", "starting_structure": "a calculated one from the Alexandria database"}, "ground_state": {"method": "r²SCAN", "program": "dft", "energy_above_hull_meV_per_atom": 15, "band_gap_eV": 0.0, "magnetic_order": "none"}, "notes_on_the_results": {"notes": ["The remaining notes are on the crystal's structure and ground state.", "Another structure of this formula, one from the Materials Project in space group P4/nmm too but with its atoms arranged differently, lies 12 meV per atom below the crystal."]}, "run_times": {"this_property": ["HSE06 single point with band energies (10 atoms, 72 k-points, bands at 5 k-points): 25 s on 16 vCPUs (AMD EPYC)."]}}